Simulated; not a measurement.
{"title": "HF splitting its H–F bond over GaF₂ and N, with H₂O as the proton's relay, on GaN(0001), with three F for every four top Ga atoms", "sort": "a cation's further halogenation", "process": "chemical etching, by neutral molecules or atoms in a vacuum, with no ions, light or solvent", "equation": "*GaF₂ + *N + HF(g) + H₂O(g) → *GaF₂–F + *N–H + H₂O(g), where F115 is shared with Ga96", "notation": "A star marks an atom that is bound to the rest of the solid, a dot a dangling bond, and (g) one molecule or atom in the gas. A cation is written with every halogen that touches it, shared ones included, and without its other anions, so that isn't its valence.", "surface": "GaN(0001), with three F for every four top Ga atoms.", "molecules": ["HF, hydrogen fluoride", "H₂O, water"], "series": [{"series": "A molecule parts over two of the surface's atoms (the etchant: HF; the surface: GaN(0001), with three F for every four top Ga atoms; the site: 1; the cation's halogens: F₂; the atoms to which its halves are drawn: Ga and N)", "what_changes": "the proton's relay", "here": "H₂O"}, {"series": "A molecule parts over two of the surface's atoms (the etchant: HF; the proton's relay: H₂O; the cation's halogens: F₂; the atoms to which its halves are drawn: a cation and N)", "what_changes": "the surface and its site", "here": "GaN(0001), with three F for every four top Ga atoms; site 1, Ga and N"}], "method": {"slab": "The slab was cut from the bulk crystal, with 4 bilayers, and H on three in four of the back's N atoms, which fills its bands. The lowest 2 bilayers and those H are held. The top's arrangement is the lowest in DFT of several that annealing with the learned potential PET-MAD-S proposed. For this record DFT relaxed all but the 57 held atoms of the slab's 114 (Ga₄₈N₄₈H₉F₉), in a periodic cell of 11.01 by 11.01 Å at 120° (1.05 nm²) that is 27.5 Å high.", "dft": "Plane-wave PAW DFT, with a cutoff of 570 eV (around which the plane waves fade out), a 2×2 mesh of k-points shifted from Γ by 0.5 and 0.5 of a step, Gaussian smearing of 0.01 eV and a dipole correction. Each gas is one molecule in a box, at the same cutoff. Structures were converged on r²SCAN+rVV10's own forces, to 0.03 eV/Å unless a doubt says otherwise, by our optimiser, in which a learned potential only chooses the next point. Each energy is then a single point with a search for lower electronic states, magnetic ones included. The values in HSE06-D3(BJ), rev-vdW-DF2, RPBE and ωB97M-V are such single points on r²SCAN+rVV10's structures, and not those methods' own minima or saddles. RPBE has no dispersion term, so can put a state that dispersion binds, as it does a large adsorbed molecule, far too high.", "search": "Paths were searched with the potential PET-MAD (PET-MAD-S 1.6, learned from r²SCAN without spin), with D3(BJ) added. From 3 choices of reacting atoms it relaxed 336 poses with the bonds half made, tried to climb from 49 of them to saddles, and drove the bonds from 30 other starts, and found 6 paths, repeats included. One of the lowest paths was then tried in DFT. A path, or another reaction altogether, may exist. Beside those counts, a second search from 40 new starts, with another learned potential, offered DFT no further path. The lowest product was also sought by a second search, from new starts.", "zero_point_terms": "They are harmonic, from the vibrations of 14 atoms at and around the reacting bonds, with all the others held.", "warnings": "The optimiser's points go through the program's interface for dynamics, which can warn of a trajectory's energy whenever the search jumps to an unrelated structure. A real change of electronic state at a given structure shows against its single point, and is then listed as a doubt."}, "known_errors": ["This sort of step hasn't been checked against measurements. Where 17 saddles from the same search were set against experiments, mostly for small molecules on silicon and metals, r²SCAN+rVV10's energy from the gas was off by 0.38 eV on average (70% of their mean size), and too low in 16.", "In a random 44 steps with a whole barrier, a harder search from another seed moved that by a mean 0.04 eV (3%), and lowered no highest saddle by over 0.05 eV, but in two it found only a barrier 0.3 or 0.5 eV (5 or 48%) higher. Of eight with a partial or stray path, it lowered one by 1.05 eV (75% of those barriers' mean). Of 11 with no barrier, it gave a saddle in one. ", "Energies are electronic ones, extrapolated to no smearing, with no zero-point, thermal or entropy terms and no spin–orbit coupling. They hold for this slab and coverage, and the slab's size wasn't varied for this case."], "doubts": ["Some of these results are doubtful; see the notes after them."], "reacting_bonds": {"mechanism_searched": "The molecule's F goes to Ga. Its H goes to N. The proton goes by way of H₂O, which takes it and gives up one of its own.", "where_the_product's_search_began": "over two bonded atoms", "bonds_to_form": ["Ga87–F115", "O117–H116", "N74–H118"], "bonds_to_break": ["F115–H116", "O117–H118"], "bonds_free_to_break_or_stay": ["Ga87–N74"]}, "outcome": "No path for this step was found, so the barrier is unknown. The search ended thus: “It reacted in another way first.” The product is the lowest that a separate search with the potential found, relaxed by DFT.", "values": [{"quantity": "barrier", "definition": "No path was found.", "eV": null}, {"quantity": "adsorption energy", "definition": "The energy of the adsorbed complex less that of the reactants apart. It's negative where the gas binds, before it reacts. Only places near the reacting sites were searched.", "eV": {"r²SCAN+rVV10": -3.26, "HSE06-D3(BJ)": -3.13, "rev-vdW-DF2": -2.77, "RPBE": -1.88, "ωB97M-V": -3.04}, "agreement": "The slab's 4 methods with dispersion agree on the sign, and span 0.49 eV, or 15% of r²SCAN+rVV10's value. RPBE, without dispersion, has the same sign as r²SCAN+rVV10.", "zero_point_term_to_add_eV": {"r²SCAN+rVV10": 0.21}}, {"quantity": "reaction energy, with further reactions", "definition": "The energy of the products apart less that of the reactants apart. It's negative where the step releases energy. It isn't that of the equation as written, since other bonds have changed too (in the surface after the step, Ga87–F106 and Ga87–F107 parted).", "eV": {"r²SCAN+rVV10": -0.97, "HSE06-D3(BJ)": -0.64, "rev-vdW-DF2": -0.55, "RPBE": 0.04, "ωB97M-V": -0.83}, "agreement": "The slab's 4 methods with dispersion agree on the sign, and span 0.42 eV, or 43% of r²SCAN+rVV10's value. RPBE, without dispersion, has the opposite sign to r²SCAN+rVV10.", "zero_point_term_to_add_eV": {"r²SCAN+rVV10": 0.13}}], "states": {"about": "All of these are r²SCAN+rVV10's, unless a key names another method. An atom's number is its place in the cell, and a bonded neighbour is any atom within about 1.3 times the sum of the covalent radii, which at a saddle can be a mere contact. Energies count from the surface before the step, with any arriving gas far away. Stiff vibrations are the harmonic ones above 1300 cm⁻¹, of the atoms around the reacting bonds alone. A slab's gap and edges are those of the whole thin slab at its k-points, surface states and underside included, so they aren't the material's own. Those points omit Γ, so they can overstate even the slab's gap, and serve only to compare states. Where a molecule has no bound empty level, its LUMO is a state of its box. The dipole is the whole cell's, and is positive where its positive end is on top.", "in_order": [{"state": "the surface before the step", "is": "a minimum", "lengths_Å": {"Ga87–N74": 1.92}, "bonded_neighbours_Å": {"N74": "Ga62 1.89, Ga87 1.92, Ga86 1.93, Ga90 1.93", "Ga87": "N74 1.92, N75 1.98, N83 1.98, F107 2.18, F106 2.18"}, "bader_charges_e": {"N74": -1.66, "Ga87": 1.79}, "gap_eV": {"r²SCAN+rVV10": 2.93, "HSE06-D3(BJ)": 3.7}, "band_edges_from_the_vacuum_eV": {"r²SCAN+rVV10": {"highest_filled": -8.45, "lowest_empty": -5.52}, "HSE06-D3(BJ)": {"highest_filled": -9.04, "lowest_empty": -5.35}}, "dipole_e_Å": -2.35}, {"state": "the first arriving gas", "is": "a molecule of HF", "lengths_Å": {"F115–H116": 0.92}, "stiff_vibrations_per_cm": [4095], "bonded_neighbours_Å": {"F115": "H116 0.92", "H116": "F115 0.92"}, "bader_charges_e": {"F115": -0.72, "H116": 0.72}, "homo_lumo_gap_eV": {"r²SCAN+rVV10": 9.73, "HSE06-D3(BJ)": 10.74}}, {"state": "the second arriving gas", "is": "a molecule of H₂O", "lengths_Å": {"O117–H118": 0.96}, "stiff_vibrations_per_cm": [1643, 3811, 3912], "bonded_neighbours_Å": {"O117": "H118 0.96, H119 0.96", "H118": "O117 0.96"}, "bader_charges_e": {"O117": -1.14, "H118": 0.57}, "homo_lumo_gap_eV": {"r²SCAN+rVV10": 7.22, "HSE06-D3(BJ)": 7.97}}, {"state": "the adsorbed complex", "is": "a minimum off the path, the lowest that was found with the gas whole, which may lie at another site", "energy_eV": -3.26, "lengths_Å": {"O117–H116": 3.07, "F115–H116": 1.09, "O117–H118": 0.98, "F115–Ga88": 1.91, "O117–Ga87": 1.94}, "stiff_vibrations_per_cm": [1324, 1582, 1614, 3369, 3465], "bonded_neighbours_Å": {"Ga87": "N74 1.92, N83 1.92, N75 1.94, O117 1.94", "Ga88": "F115 1.91, N78 1.92, N76 1.93, N75 1.95", "F115": "H116 1.09, Ga88 1.91", "H116": "F115 1.09, F114 1.22", "O117": "H118 0.98, H119 0.99, Ga87 1.94", "H118": "O117 0.98"}, "bader_charges_e": {"Ga87": 1.75, "Ga88": 1.8, "F115": -0.73, "H116": 0.74, "O117": -1.24, "H118": 0.67, "sum over the atoms from the gas": 0.13}, "gap_eV": {"r²SCAN+rVV10": 2.98, "HSE06-D3(BJ)": 3.73}, "dipole_e_Å": -2.45, "other_bonds_since_the_reactants": "Ga87–O117, Ga88–F115 and F114–H116 formed, and Ga87–F106, Ga87–F107, Ga88–F108, Ga89–F109 and Ga94–F113 parted"}, {"state": "the surface after the step", "is": "a minimum", "lengths_Å": {"Ga87–F115": 1.93, "N74–H118": 1.01, "Ga87–N74": 1.94}, "stiff_vibrations_per_cm": [3600], "bonded_neighbours_Å": {"N74": "H118 1.01, Ga87 1.94, Ga62 1.97, Ga86 1.97", "Ga87": "N83 1.90, N75 1.93, N74 1.94, F115 1.93", "F115": "Ga87 1.93, Ga96 2.22", "H118": "N74 1.01"}, "bader_charges_e": {"N74": -1.44, "Ga87": 1.83, "F115": -0.76, "H118": 0.35}, "gap_eV": {"r²SCAN+rVV10": 2.94, "HSE06-D3(BJ)": 3.7}, "band_edges_from_the_vacuum_eV": {"r²SCAN+rVV10": {"highest_filled": -8.11, "lowest_empty": -5.17}, "HSE06-D3(BJ)": {"highest_filled": -8.71, "lowest_empty": -5.0}}, "dipole_e_Å": -2.15, "other_bonds_since_the_reactants": "Ga85–F114, Ga86–F109, Ga88–F114, Ga90–F112, Ga91–F110, Ga95–F106 and Ga96–F115 formed, and N74–Ga90, Ga87–F107, Ga88–F108, Ga94–F112, Ga95–F113 and Ga96–F114 parted"}, {"state": "the leaving gas", "is": "a molecule of H₂O", "lengths_Å": {"O117–H116": 0.96}, "stiff_vibrations_per_cm": [1642, 3810, 3913], "bonded_neighbours_Å": {"H116": "O117 0.96", "O117": "H116 0.96, H119 0.96"}, "bader_charges_e": {"H116": 0.57, "O117": -1.14}, "homo_lumo_gap_eV": {"r²SCAN+rVV10": 7.22, "HSE06-D3(BJ)": 7.97}}]}, "structures": {"about": "Positions in Å of the reacting groups and the atoms that hold them, with the vacuum along +z. The minima and saddles are r²SCAN+rVV10's. The slab is periodic in its plane, so two bonded atoms may be printed a cell apart.", "the surface before the step": "Ga62 3.70 0.00 12.72; N74 3.79 0.00 14.61; N75 0.97 1.56 14.84; N83 0.97 -1.56 14.83; Ga86 4.53 -1.63 15.33; Ga87 2.05 0.00 15.41; Ga90 4.54 1.63 15.33; Ga96 -0.91 1.61 15.43; F106 3.11 -1.44 16.66; F107 3.12 1.43 16.66", "the surface after the step": "Ga62 3.68 -0.04 12.79; N74 3.58 -0.30 14.74; N75 1.06 1.57 14.62; N83 0.89 -1.61 14.61; Ga86 4.51 -1.89 15.43; Ga87 1.75 -0.09 15.35; Ga90 4.86 2.28 15.84; Ga96 -0.71 1.57 15.37; F106 2.67 -2.00 16.67; F107 4.07 1.15 16.96; F115 0.37 0.13 16.68; H118 4.09 0.43 15.21"}, "notes_on_the_results": {"doubts": ["The slab is undoped, so the field of the crystal's spontaneous polarisation isn't screened by carriers. In the pattern that was calculated for this cell, two F in three lean into uneven bridges.", "By the surface after the step, Ga87–F106 and Ga87–F107 parted too. The equation doesn't show that, and the energies include it.", "One of the potential's lowest adsorbed complexes reacted as DFT relaxed it, by this step or another, so there may be a way with no barrier."]}, "run_times": ["search for the step's paths with the learned potential PET-MAD and D3(BJ), 2 runs (119 atoms): 4,006 to 6,693 s each on 16 vCPUs (AMD EPYC).", "starts for a second search with the learned potential PET-MAD and D3(BJ), 2 runs (119 atoms): 302 to 586 s each on 8 vCPUs (AMD EPYC, Intel Xeon).", "searches for saddles and their ends with a learned potential, and not DFT, 2 runs (119 atoms): 119 to 321 s each on one shared H100.", "single points on a second search's paths with the learned potential PET-MAD and D3(BJ) (119 atoms): 155 s on 4 vCPUs (AMD EPYC).", "r²SCAN+rVV10 relaxation, with the learned potential PET-MAD choosing the steps, 10 runs (114 to 119 atoms): 94 to 839 s each on 16 vCPUs (AMD EPYC, Intel Xeon).", "r²SCAN+rVV10 single point, with a search for lower electronic states, 10 runs (114 to 119 atoms): 158 to 435 s each on 16 vCPUs (AMD EPYC, Intel Xeon, Intel Xeon 6975P-C).", "r²SCAN+rVV10 relaxation of a molecule in the DFT code, with the learned potential PET-MAD choosing the steps, 3 runs (2 to 3 atoms): 11 to 14 s each on 8 vCPUs (AMD EPYC).", "r²SCAN+rVV10 single point of a molecule in the DFT code, with a search for lower electronic states, 3 runs (2 to 3 atoms): 12 to 51 s each on 8 vCPUs (AMD EPYC, Intel Xeon).", "r²SCAN+rVV10 search for saddles and their ends in the DFT code, with the learned potential PET-MAD choosing the steps, 2 runs (119 atoms): 2,613 to 4,200 s each on 16 vCPUs (AMD EPYC).", "search for the lowest product with the learned potential PET-MAD and D3(BJ), 2 runs (116 to 119 atoms): 359 to 363 s each on 16 vCPUs (AMD EPYC).", "first guesses at the step's saddles with the learned potential PET-MAD and D3(BJ) (116 atoms): 357 s on 16 vCPUs (AMD EPYC).", "relaxations with a learned potential, and not DFT (116 atoms): 55 s on one shared H100.", "checks of the proposed structures with the learned potential PET-MAD and D3(BJ) (116 atoms): 26 s on 8 vCPUs (AMD EPYC).", "rev-vdW-DF2 single point of a molecule in the DFT code, with a search for lower electronic states, 3 runs (2 to 3 atoms): 9 to 13 s each on 8 vCPUs (AMD EPYC).", "RPBE single point of a molecule in the DFT code, with a search for lower electronic states, 3 runs (2 to 3 atoms): 6 to 7 s each on 8 vCPUs (AMD EPYC).", "HSE06-D3(BJ) single point of a molecule in the DFT code, with a search for lower electronic states, 3 runs (2 to 3 atoms): 11 to 12 s each on 8 vCPUs (AMD EPYC).", "ωB97M-V single point of a molecule in the DFT code, with a search for lower electronic states, 3 runs (2 to 3 atoms): 30 to 33 s each on 8 vCPUs (AMD EPYC).", "rev-vdW-DF2 single point, with a search for lower electronic states, 4 runs (114 to 119 atoms): 102 to 444 s each on 16 vCPUs (AMD EPYC, Intel Xeon).", "RPBE single point, with a search for lower electronic states, 4 runs (114 to 119 atoms): 94 to 162 s each on 16 vCPUs (AMD EPYC, Intel Xeon).", "HSE06-D3(BJ) single point, with a search for lower electronic states, 3 runs (114 to 119 atoms): 776 to 1,167 s each on 16 vCPUs (AMD EPYC, Intel Xeon).", "ωB97M-V single point, with a search for lower electronic states, 3 runs (114 to 119 atoms): 3,937 to 5,203 s each on 16 vCPUs (AMD EPYC 9755, Intel Xeon).", "r²SCAN+rVV10 force constants by finite differences in the DFT code, 4 runs (114 to 119 atoms): 1,337 to 3,008 s each on 16 vCPUs (AMD EPYC, Intel Xeon).", "r²SCAN+rVV10 force constants by finite differences in the DFT code, 3 runs (2 to 3 atoms): 25 to 38 s each on 8 vCPUs (AMD EPYC).", "HSE06-D3(BJ) single point, with a search for lower electronic states (119 atoms): 40 s on one H100.", "ωB97M-V single point, with a search for lower electronic states (119 atoms): 73 s on one H100."]}